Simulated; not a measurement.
{"formula": "Ca3ZnON2", "space_group": "P4/mmm", "property": "electric field gradients and quadrupole couplings", "method": {"name": "r²SCAN", "program": "dft", "known_error": "In our tests on 74 crystals, 83 quadrupole couplings of various elements lay typically 10% from the measured ones, and within 25% four times in five, though small ones can be far off."}, "notes": ["The gradients are for atoms at rest. Vzz is the tensor's principal value of largest size. A coupling is the size of eQVzz/h, for the isotope's tabulated quadrupole moment Q (Stone, IAEA, INDC(NDS)-0833, 2021). A site's number counts its element's sites in the structure's order."], "structure": {"cell": {"a": 3.526, "c": 8.598}, "sites": [["Ca", "1a", 0, 0, 0], ["Ca", "2h", 0.5, 0.5, 0.266], ["Zn", "1b", 0, 0, 0.5], ["O", "1c", 0.5, 0.5, 0], ["N", "2g", 0, 0, 0.2879]], "relaxed_in": "r²SCAN", "starting_structure": "a calculated one from the Alexandria database"}, "values": {"sites": {"Ca1": {"Vzz_1e21_V_per_m2": -1.63, "asymmetry": 0.0, "isotope": "43Ca", "quadrupole_coupling_size_MHz": 1.61, "highest_NQR_line_MHz": 0.345}, "Ca2": {"Vzz_1e21_V_per_m2": 4.8, "asymmetry": 0.0, "isotope": "43Ca", "quadrupole_coupling_size_MHz": 4.74, "highest_NQR_line_MHz": 1.02}, "Zn": {"Vzz_1e21_V_per_m2": -20.9, "asymmetry": 0.0, "isotope": "67Zn", "quadrupole_coupling_size_MHz": 61.7, "highest_NQR_line_MHz": 18.5}, "O": {"Vzz_1e21_V_per_m2": -2.16, "asymmetry": 0.0, "isotope": "17O", "quadrupole_coupling_size_MHz": 1.34, "highest_NQR_line_MHz": 0.402}, "N": {"Vzz_1e21_V_per_m2": 4.04, "asymmetry": 0.0, "Vzz_axis": "along c (towards a neighbouring Zn)", "isotope": "14N", "quadrupole_coupling_size_MHz": 2.0, "highest_NQR_line_MHz": 1.5}}}, "ground_state": {"method": "r²SCAN", "program": "dft", "energy_above_hull_meV_per_atom": 11, "magnetic_order": "none"}, "notes_on_the_results": {"notes": ["By Löwdin's projections, N's p orbital along the axis of Vzz holds 1.39 electrons, and the two across it 1.55 each on average. These counts move charge from anions to cations, so they compare only between sites with like neighbours, and to about 0.03 electron. In our tests an imbalance of under 0.2 electron followed the gradient poorly.", "The remaining notes are on the crystal's structure and ground state.", "At its size, the gap in r²SCAN is typically 20 to 40% too narrow, by our tests, and can be under half the real one."]}, "run_times": {"this_property": ["r²SCAN single point with electric field gradients (7 atoms, 384 k-points): 7 s on 4 vCPUs (AMD EPYC).", "r²SCAN single point (7 atoms, 384 k-points): 7 s on 4 vCPUs (AMD EPYC).", "Together these used 56 vCPU-seconds."]}}